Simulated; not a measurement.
{"series": "Ions by the loss of O from Ir(O)Hₙ, in the gas", "what_changes": "the number of H ligands, n", "about": "These values are gathered from the members' own records, and the series may have further members that aren't given here. A pair of members is compared in the methods that have both. The methods disagree on it if two put it in opposite orders, each by more than any stated margin, and it's otherwise too close to tell if one is within that margin. Signs are counted likewise. A percentage is null where the mean size is within the margin. Agreement between methods doesn't show that they're right.", "quantities": [{"quantity": "the threshold at 0 K of dissociative attachment, with the electron on what is lost, in eV", "methods_and_checks": ["A threshold is the least energy that an electron has to bring for the parts at rest, with no barrier or resonance calculated, and a negative one means that the step gives out energy. Single points in PySCF, in a triple-zeta basis with diffuse functions (quadruple zeta for CCSD(T)), on ωB97X-D3(BJ) structures, with a shared spin–orbit shift and, unless the value is vertical, zero-point energy. A member may never have been made. Each ion has the lowest form that any start reached. Other isomers weren't searched for, and may lie lower. Thresholds of attachment aren't checked against measurements."], "members": [{"member": "e⁻ + IrO → Ir + O⁻", "note": "The methods disagree on the spin of IrO: the doublet is lower in r²SCAN-D4, by up to 0.04 eV. The relaxed IrO is taken as the quartet in every method. The spin–orbit shift, which is only rough for a transition metal's ions, is 0.13 eV for this value.", "ωB97M-V": 3.07, "PBE0-D3(BJ)": 3.2, "r²SCAN-D4": 3.45, "B2GP-PLYP-D3(BJ)": 3.42, "CCSD(T)": 3.24}, {"member": "e⁻ + Ir(O)H → IrH + O⁻", "ωB97M-V": 3.01, "PBE0-D3(BJ)": 3.24, "r²SCAN-D4": 3.65, "B2GP-PLYP-D3(BJ)": 3.47, "CCSD(T)": 3.31}, {"member": "e⁻ + Ir(O)H2 → IrH2 + O⁻", "ωB97M-V": 2.95, "PBE0-D3(BJ)": 3.11, "r²SCAN-D4": 3.46, "B2GP-PLYP-D3(BJ)": 3.32, "CCSD(T)": 3.12}], "agreement": {"margin": 0.05, "all methods": {"on_each_member's_sign": {"agree": 3, "disagree": 0}, "on_each_pair's_order": {"agree": 1, "disagree": 1, "too_close_to_tell": 1}}, "PBE0-D3(BJ) against ωB97M-V": {"on_each_member's_sign": {"agree": 3, "disagree": 0}, "on_each_pair's_order": {"agree": 2, "disagree": 0, "too_close_to_tell": 1}, "mean_difference": 0.173, "mean_absolute_difference_as_percent_of_the_mean_size": 5.8, "mean_absolute_difference_in_changes_between_members_as_percent_of_their_mean_size": 83.3}, "r²SCAN-D4 against ωB97M-V": {"on_each_member's_sign": {"agree": 3, "disagree": 0}, "on_each_pair's_order": {"agree": 1, "disagree": 1, "too_close_to_tell": 1}, "mean_difference": 0.51, "mean_absolute_difference_as_percent_of_the_mean_size": 16.9, "mean_absolute_difference_in_changes_between_members_as_percent_of_their_mean_size": 216.7}, "B2GP-PLYP-D3(BJ) against ωB97M-V": {"on_each_member's_sign": {"agree": 3, "disagree": 0}, "on_each_pair's_order": {"agree": 2, "disagree": 0, "too_close_to_tell": 1}, "mean_difference": 0.393, "mean_absolute_difference_as_percent_of_the_mean_size": 13.1, "mean_absolute_difference_in_changes_between_members_as_percent_of_their_mean_size": 91.7}, "CCSD(T) against ωB97M-V": {"on_each_member's_sign": {"agree": 3, "disagree": 0}, "on_each_pair's_order": {"agree": 2, "disagree": 1}, "mean_difference": 0.213, "mean_absolute_difference_as_percent_of_the_mean_size": 7.1, "mean_absolute_difference_in_changes_between_members_as_percent_of_their_mean_size": 108.3}}}, {"quantity": "the threshold at 0 K of dissociative ionisation, in eV", "methods_and_checks": ["A threshold is the least energy that an electron has to bring for the parts at rest, with no barrier or resonance calculated, and a negative one means that the step gives out energy. Single points in PySCF, in a triple-zeta basis with diffuse functions (quadruple zeta for CCSD(T)), on ωB97X-D3(BJ) structures, with a shared spin–orbit shift and, unless the value is vertical, zero-point energy. A member may never have been made. Each ion has the lowest form that any start reached. Other isomers weren't searched for, and may lie lower. The check that follows covers only the members that are marked as within it. On 16 measured thresholds of dissociative ionisation (of halomethanes, three hydrides and three carbonyls), ωB97M-V is off by a mean of 0.25 eV (2.1%), which passes the limit of 3% that was set beforehand, as do its trends."], "members": [{"member": "e⁻ + IrO → Ir⁺ + O + 2 e⁻", "note": "The methods disagree on the spin of IrO: the doublet is lower in r²SCAN-D4, by up to 0.04 eV. The relaxed IrO is taken as the quartet in every method. The methods disagree on the spin of Ir⁺: the triplet is lower in ωB97M-V, by up to 0.13 eV. The relaxed Ir⁺ is taken as the quintet in every method. Its own record has more doubts.", "ωB97M-V": 13.4, "PBE0-D3(BJ)": 13.43, "r²SCAN-D4": 13.78, "B2GP-PLYP-D3(BJ)": 13.61, "CCSD(T)": 13.3}, {"member": "e⁻ + Ir(O)H → IrH⁺ + O + 2 e⁻", "note": "CCSD(T) is unsure, since its triples move it by 0.78 eV for this value.", "ωB97M-V": 13.3, "PBE0-D3(BJ)": 13.42, "r²SCAN-D4": 13.97, "B2GP-PLYP-D3(BJ)": 13.67, "CCSD(T)": 13.44}, {"member": "e⁻ + Ir(O)H2 → IrH2⁺ + O + 2 e⁻", "note": "CCSD(T) is unsure, since its triples move it by 0.73 eV for this value.", "ωB97M-V": 13.16, "PBE0-D3(BJ)": 13.24, "r²SCAN-D4": 13.76, "B2GP-PLYP-D3(BJ)": 13.49, "CCSD(T)": 13.29}], "agreement": {"margin": 0.05, "all methods": {"on_each_member's_sign": {"agree": 3, "disagree": 0}, "on_each_pair's_order": {"agree": 1, "disagree": 1, "too_close_to_tell": 1}}, "PBE0-D3(BJ) against ωB97M-V": {"on_each_member's_sign": {"agree": 3, "disagree": 0}, "on_each_pair's_order": {"agree": 2, "disagree": 0, "too_close_to_tell": 1}, "mean_difference": 0.0767, "mean_absolute_difference_as_percent_of_the_mean_size": 0.6, "mean_absolute_difference_in_changes_between_members_as_percent_of_their_mean_size": 37.5}, "r²SCAN-D4 against ωB97M-V": {"on_each_member's_sign": {"agree": 3, "disagree": 0}, "on_each_pair's_order": {"agree": 1, "disagree": 1, "too_close_to_tell": 1}, "mean_difference": 0.55, "mean_absolute_difference_as_percent_of_the_mean_size": 4.1, "mean_absolute_difference_in_changes_between_members_as_percent_of_their_mean_size": 120.8}, "B2GP-PLYP-D3(BJ) against ωB97M-V": {"on_each_member's_sign": {"agree": 3, "disagree": 0}, "on_each_pair's_order": {"agree": 2, "disagree": 1}, "mean_difference": 0.303, "mean_absolute_difference_as_percent_of_the_mean_size": 2.3, "mean_absolute_difference_in_changes_between_members_as_percent_of_their_mean_size": 66.7}, "CCSD(T) against ωB97M-V": {"on_each_member's_sign": {"agree": 3, "disagree": 0}, "on_each_pair's_order": {"agree": 1, "disagree": 1, "too_close_to_tell": 1}, "mean_difference": 0.0567, "mean_absolute_difference_as_percent_of_the_mean_size": 0.9, "mean_absolute_difference_in_changes_between_members_as_percent_of_their_mean_size": 100.0}}}, {"quantity": "the threshold at 0 K of dissociative attachment, with the electron on what remains, in eV", "methods_and_checks": ["A threshold is the least energy that an electron has to bring for the parts at rest, with no barrier or resonance calculated, and a negative one means that the step gives out energy. Single points in PySCF, in a triple-zeta basis with diffuse functions (quadruple zeta for CCSD(T)), on ωB97X-D3(BJ) structures, with a shared spin–orbit shift and, unless the value is vertical, zero-point energy. A member may never have been made. Each ion has the lowest form that any start reached. Other isomers weren't searched for, and may lie lower. Thresholds of attachment aren't checked against measurements."], "members": [{"member": "e⁻ + IrO → Ir⁻ + O", "note": "The methods disagree on the spin of IrO: the doublet is lower in r²SCAN-D4, by up to 0.04 eV. The relaxed IrO is taken as the quartet in every method.", "ωB97M-V": 3.15, "PBE0-D3(BJ)": 3.16, "r²SCAN-D4": 3.35, "B2GP-PLYP-D3(BJ)": 3.3, "CCSD(T)": 2.97}, {"member": "e⁻ + Ir(O)H → IrH⁻ + O", "note": "In the reference determinant of B2GP-PLYP-D3(BJ), IrH⁻ is a mixture of spins (⟨S²⟩ is 1.06, against 0.75 for a pure doublet), which makes B2GP-PLYP-D3(BJ) less sure.", "ωB97M-V": 3.35, "PBE0-D3(BJ)": 3.42, "r²SCAN-D4": 3.84, "B2GP-PLYP-D3(BJ)": 3.67, "CCSD(T)": 3.29}, {"member": "e⁻ + Ir(O)H2 → IrH2⁻ + O", "note": "The methods disagree on the spin of IrH2⁻: the triplet is lower in ωB97M-V, by up to 0.03 eV. The relaxed IrH2⁻ is taken as the singlet in every method.", "ωB97M-V": 3.68, "PBE0-D3(BJ)": 3.65, "r²SCAN-D4": 4.04, "B2GP-PLYP-D3(BJ)": 3.67, "CCSD(T)": 3.44}], "agreement": {"margin": 0.05, "all methods": {"on_each_member's_sign": {"agree": 3, "disagree": 0}, "on_each_pair's_order": {"agree": 2, "disagree": 0, "too_close_to_tell": 1}}, "PBE0-D3(BJ) against ωB97M-V": {"on_each_member's_sign": {"agree": 3, "disagree": 0}, "on_each_pair's_order": {"agree": 3, "disagree": 0}, "mean_difference": 0.0167, "mean_absolute_difference_as_percent_of_the_mean_size": 1.1, "mean_absolute_difference_in_changes_between_members_as_percent_of_their_mean_size": 18.9}, "r²SCAN-D4 against ωB97M-V": {"on_each_member's_sign": {"agree": 3, "disagree": 0}, "on_each_pair's_order": {"agree": 3, "disagree": 0}, "mean_difference": 0.35, "mean_absolute_difference_as_percent_of_the_mean_size": 10.3, "mean_absolute_difference_in_changes_between_members_as_percent_of_their_mean_size": 54.7}, "B2GP-PLYP-D3(BJ) against ωB97M-V": {"on_each_member's_sign": {"agree": 3, "disagree": 0}, "on_each_pair's_order": {"agree": 2, "disagree": 0, "too_close_to_tell": 1}, "mean_difference": 0.153, "mean_absolute_difference_as_percent_of_the_mean_size": 4.7, "mean_absolute_difference_in_changes_between_members_as_percent_of_their_mean_size": 62.3}, "CCSD(T) against ωB97M-V": {"on_each_member's_sign": {"agree": 3, "disagree": 0}, "on_each_pair's_order": {"agree": 3, "disagree": 0}, "mean_difference": -0.16, "mean_absolute_difference_as_percent_of_the_mean_size": 4.7, "mean_absolute_difference_in_changes_between_members_as_percent_of_their_mean_size": 34.0}}}]}